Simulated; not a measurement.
{"formula": "Li2MnZr6Cl15", "space_group": "I4/mmm", "property": "Bader charges", "method": {"name": "r²SCAN, with Bader's analysis of the density", "program": "our DFT code", "known_error": "In our tests on over 100 crystals, our DFT code's and VASP's mean charges of an element differed by 0.01 e in the median, and by about 0.3 e at most, in perchlorates, where our DFT code's match a calculation with all the electrons."}, "notes": ["Sites are numbered by element in the order of the structure's list, and are given only where an element's atoms differ by 0.05 e or more.", "A Bader charge is not an oxidation state: in a salt it's usually smaller, and in an alloy it also counts how the atoms share the space.", "Our own script averages the atoms' charges, and gives any maximum of the density on a bond between two like atoms of a non-metal or metalloid to those atoms.", "The remaining notes are on the crystal's structure and ground state.", "The gap of a halide in r²SCAN is typically 25 to 35% too narrow, by our tests."], "values": {"mean_charges_e": {"Li": 0.92, "Mn": -1.99, "Zr": 1.85, "Cl": -0.73}, "charges_of_unlike_sites_e": {"Cl1": -0.74, "Cl2": -0.82, "Cl3": -0.68, "Cl4": -0.73}, "mean_basin_volumes_Å3": {"Li": 3.8, "Mn": 20.3, "Zr": 13.9, "Cl": 29.9}}, "structure": {"cell": {"a": 10.471, "c": 10.234}, "sites": [["Li", "4d", 0, 0.5, 0.25], ["Mn", "2a", 0, 0, 0], ["Zr", "4e", 0, 0, 0.2382], ["Zr", "8i", 0.2288, 0, 0], ["Cl", "2b", 0, 0, 0.5], ["Cl", "4c", 0, 0.5, 0], ["Cl", "8h", 0.2442, 0.2442, 0], ["Cl", "16n", 0, 0.249, 0.2506]], "relaxed_in": "r²SCAN", "starting_structure": "a calculated one from the Materials Project"}, "ground_state": {"method": "r²SCAN", "program": "our DFT code", "energy_above_hull_meV_per_atom": 0, "magnetic_order": "none"}, "run_times": {"this_property": ["Our DFT code, r²SCAN single point with Bader charges (24 atoms, 4×4×4 k-mesh): 33 s on 4 vCPUs (Intel Xeon)."]}}